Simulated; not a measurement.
{"formula": "CaLa3Zn2", "space_group": "P4/mmm", "property": "magnetic ordering temperature, exchange couplings and magnons", "method": {"name": "r²SCAN linear response, with a classical Monte Carlo", "program": "The DFT code and UppASD 6.0.2"}, "notes": ["The spins are turned slightly, with all the electrons free to relax, and the energy is mapped on E = −Σ J e·e over pairs of unit vectors, so a positive J favours parallel spins.", "The response is on a k-mesh of 486 points, with 72 empty bands and a smearing of 0.1 eV.", "The model leaves out anisotropy, which can hold a collinear order against a small gain.", "The Curie–Weiss temperature is much rougher than an ordering temperature, and can have the wrong sign where couplings compete.", "A coupling's neighbours are the number of such pairs that an atom of its first site has, on average.", "An element's sites are numbered as they come in the structure."], "caution": "Some of these results are doubtful; see the notes after them.", "values": {"curie_temperature_K": null, "mean_field_temperature_K": null, "curie_weiss_temperature_K": 24, "model_keeps_the_order": false, "magnon_bandwidth_meV": null, "mean_spins_with_what_they_induce_μB": {"La1": 0.2, "La2": 0.27}, "chief_couplings": [{"pair": "La1–La2", "distance_Å": 3.51, "neighbours": 1, "spins": "parallel", "J_meV": 2.94}, {"pair": "La1–La2", "distance_Å": 3.51, "neighbours": 1, "spins": "opposed", "J_meV": 1.73}, {"pair": "La1–La2", "distance_Å": 5.19, "neighbours": 8, "spins": "half opposed", "J_meV": -0.5}, {"pair": "La1–La1", "distance_Å": 3.83, "neighbours": 4, "spins": "parallel", "J_meV": 3.34}, {"pair": "La2–La2", "distance_Å": 3.83, "neighbours": 2, "spins": "parallel", "J_meV": 2.59}, {"pair": "La2–La2", "distance_Å": 3.83, "neighbours": 2, "spins": "parallel", "J_meV": 1.34}, {"pair": "La2–La2", "distance_Å": 5.81, "neighbours": 1, "spins": "opposed", "J_meV": -4.91}, {"pair": "La2–La2", "distance_Å": 7.02, "neighbours": 1, "spins": "opposed", "J_meV": 0.72}, {"pair": "La2–La2", "distance_Å": 7.66, "neighbours": 2, "spins": "parallel", "J_meV": -0.43}, {"pair": "La2–La2", "distance_Å": 7.66, "neighbours": 2, "spins": "parallel", "J_meV": -0.29}]}, "structure": {"cell": {"a": 3.829, "c": 12.829}, "sites": [["Ca", "1a", 0, 0, 0], ["La", "1d", 0.5, 0.5, 0.5], ["La", "2h", 0.5, 0.5, 0.2265], ["Zn", "2g", 0, 0, 0.3577]], "relaxed_in": "r²SCAN", "starting_structure": "a calculated one from the Alexandria database"}, "ground_state": {"method": "r²SCAN", "program": "dft", "energy_above_hull_meV_per_atom": 21, "magnetic_order": "ferrimagnetic", "kind_of_order_is_decided_in_this_method": false}, "notes_on_the_results": {"notes": ["No d or f shell in it has a moment of over 0.25 μB, so the model takes the atoms with the largest moments for its spins. Such moments needn't act as rigid spins, so its temperatures may be far off.", "In this calculation it is a metal.", "All of one atom's couplings add up to: La1 +17.1, La2 +12.3 meV. In such a sum each counts as positive where it favours this order. The model fades them out between 7 and 14 Å, and each sum is of the faded ones, though the chief couplings are given whole. Pairs that the crystal's symmetry relates have different couplings in this order, which no Heisenberg model on a rigid lattice would give. The couplings are therefore averaged, and then add up to: La1 +15.7, La2 +11.6 meV. In the model, parallel spins lie 2.6 meV per spin above this order, with the structure held.", "Cooled in UppASD, the model ends in another collinear order, 2.8 meV per spin below this order. That gain is 29.9% of the cooled state's energy. In that state the La1–La2 pairs at 3.51 Å that are opposed in this order have a mean cosine of +1.00, and the La1–La2 pairs at 5.19 Å that are opposed in this order have a mean cosine of +1.00. That is for the averaged couplings. With those that were calculated, a small turn lowers this order's energy markedly, so a canted state or another order may lie lower.", "In a classical Monte Carlo (UppASD) the cooled state orders at 55 K, against 71 K in mean field. Since that state isn't the collinear order that was calculated, neither of its temperatures is given as a value. Couplings from small turns may not hold so far from the calculated order, so they suggest only that turning some spins would lower it. Moments this small change their size as they turn, which the model leaves out, so the temperatures may be wrong by a factor of two or more. In a ferrimagnet the Curie–Weiss temperature describes only the susceptibility far above the transition, and says little about the transition itself.", "The remaining notes are on the crystal's structure and ground state.", "The magnetic order is undecided, since a rougher run with opposed spins, which are slight within the atomic spheres, ended near or below parallel spins and wasn't followed up. DFT often gives a metal weak moments that the real one lacks, so this one's may not be real."]}, "run_times": {"this_property": ["r²SCAN single point (6 atoms, 100 k-points, spin-polarised, light settings): 19 s on 4 vCPUs (AMD EPYC).", "r²SCAN single point with exchange couplings (6 atoms, 486 k-points, spin-polarised): 9.2 min on 16 vCPUs (AMD EPYC).", "UppASD, classical Heisenberg Monte Carlo temperature scan with the model's ground state (3 spins and 283 couplings per cell, supercells of some thousands of spins): 39 s on 16 vCPUs (AMD EPYC).", "Together these used 2.6 vCPU-hours."]}}